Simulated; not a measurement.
{"material": "amorphous SiO₂/largely crystalline HfO₂ with an oxide layer of 75% In and 25% Lu", "family": "dipole layers between amorphous silica and largely crystalline hafnia", "design": {"dopant": "In", "codopant": "Lu", "share": 25}, "added_cations_1e14_per_cm2": {"In": 5.44, "Lu": 1.81}, "method": "Learned potentials made this structure. NEP89 quenched the two films, and PET-MAD relaxed them, and then, with every mass set to 25 u, melted the middle of the stack at 5000 K, held it at 3200 K for 4.5 ps, cooled it to 1400 K in 9 ps and then to 100 K, and relaxed it. r²SCAN at 500 eV (PAW, Γ point, dipole correction) then relaxed it for up to 12 steps, towards 0.12 eV/Å. Atoms tagged 0 stayed where the potentials put them, and those tagged 2 moved as one body. The undoped stacks' and crystalline oxides' values were calculated beforehand in the DFT code, with the same PAW files. A threshold shift is the vacuum step of a blank, which is the same stack with a layer of HfO₂, less this stack's.", "check_against_measurements": "This method missed its check: for six elements, differences between mean shifts were 0.32 V off, where 0.25 was allowed and predicting no change gives 0.44. That supports a large change's direction, and not its size. The other quantities are unchecked. No measured shift was compared for In. No measured shift was compared for Lu.", "limits": "There is no silicon channel, gate metal or fixed charge, and the layer was put at the interface by hand. The potentials have no explicit long-range electrostatics. PET-MAD's energies favour large dipoles more than r²SCAN's do, so it probably exaggerates differences between layers. The slab's free faces can set its gap. The melt's height is fixed by an assumed volume for each oxide, which the added thickness mostly repeats.", "note": "This is one small glass. Its step scatters from glass to glass by 0.6 to 1.2 V, depending on the layer, so only the mean of many is a prediction. A state's shares are as the DFT code divides it among the atoms, and another division would give other shares.", "zero_of_the_shifts": "The blank only adds HfO₂ to HfO₂, which should shift nothing, yet its vacuum step lies 0.26 ± 0.05 V from that of the stack with no layer, for an unknown cause. So the zero of these shifts is unsure by about that much, and those from the blank were mostly more negative than the measured ones. This layer's mean shift is negative from the blank and positive from the stack with no layer, so the calculation doesn't show which way it moves a threshold.", "threshold_shift_of_all_cells_V": {"mean": -0.205, "standard_error": 0.072, "cells": 127, "mean_from_the_stack_with_no_layer": 0.057}, "r2SCAN": {"vacuum_step_hafnia_less_silica_eV": -2.168, "slab_gap_eV": 3.609, "highest_filled_state_shares": {"O": 0.95, "Si": 0.03, "Hf": 0.01, "Lu": 0.02, "In": 0.01}, "lowest_empty_state_shares": {"O": 0.57, "Si": 0.03, "Hf": 0.06, "Lu": 0.02, "In": 0.32}, "threshold_shift_V": 0.878, "largest_force_left_eV_per_angstrom": 0.35, "dopants": {"In": {"effective_coordination_number": 4.81, "oxygen_bond_angstrom": 2.127, "share_of_its_oxygens_on_Si": 0.29, "share_of_its_oxygens_on_Hf": 0.71}, "Lu": {"effective_coordination_number": 5.26, "oxygen_bond_angstrom": 2.25, "share_of_its_oxygens_on_Si": 0.4, "share_of_its_oxygens_on_Hf": 0.5}}, "Si_O_Si_bridges": 42, "oxygens_on_one_Si": 12, "O_O_bonds": 0}, "structure_from_the_learned_potentials": {"cell_angstrom": [10.5, 10.5, 29.0], "elements": "O Si O Si O O O Si Si Si Si O O O O O O O Si O O O O O O O O Si Si O O O Si Si Si Si O O O O O Si O Si Si O O Si O O O Si Si Si O O Si O O O O O O O O O O Si Si O O Si O O O Hf Hf O O O O Hf Hf O O Hf O O O Hf Hf O Hf O O O O O O Hf Hf Hf O Hf Hf O O O O O O O O O Hf Hf Hf O O O O Hf Hf O O O Hf O O Hf O Hf Hf O Hf O O O O Hf O O O O O Lu In O O In In Lu O O O O O In In O O In O O", "tags": "00011100100010000111001100100010110000110000111000011111110011111011111012211122112222122111112111222211121111111112222122222211112121212212222211111111111111111111", "positions_angstrom": [[5.39, 8.342, 5.826], [2.246, 3.444, 5.909], [2.34, 6.485, 7.894], [3.6, 8.797, 10.882], [9.13, 5.226, 10.678], [0.445, 7.597, 16.556], [1.194, 2.421, 5.192], [0.856, 8.887, 6.408], [7.796, 4.508, 10.087], [4.861, 2.137, 6.524], [2.404, 6.354, 6.264], [0.125, 1.775, 7.517], [9.534, 9.585, 10.518], [1.341, 10.381, 5.97], [5.27, 7.155, 8.141], [6.27, 3.005, 6.536], [5.158, 4.375, 8.384], [3.343, 3.857, 10.148], [2.282, 0.953, 10.907], [6.3, 6.873, 12.875], [3.773, 2.955, 5.617], [7.704, 4.504, 8.42], [0.006, 8.819, 12.997], [4.112, 5.94, 11.538], [3.962, 6.274, 5.896], [1.108, 8.76, 8.005], [2.458, 7.849, 10.192], [6.443, 4.4, 7.389], [5.823, 9.786, 6.439], [7.312, 9.922, 5.85], [7.312, 0.448, 10.171], [1.628, 7.661, 5.669], [5.684, 5.659, 12.042], [6.808, 1.781, 10.924], [0.986, 2.712, 8.497], [5.941, 8.342, 8.997], [6.418, 5.698, 6.397], [5.719, 9.681, 8.068], [3.242, 10.274, 10.332], [3.623, 8.746, 12.516], [4.353, 1.982, 8.075], [0.433, 1.247, 6.013], [5.031, 0.62, 5.966], [8.786, 10.09, 6.403], [3.517, 8.473, 14.115], [5.086, 8.437, 10.363], [8.338, 1.948, 14.831], [1.553, 7.498, 8.907], [9.752, 8.802, 6.14], [9.444, 0.815, 5.551], [1.853, 4.984, 5.574], [2.924, 4.82, 11.411], [0.12, 5.243, 10.076], [8.883, 0.478, 14.288], [1.04, 0.299, 11.668], [3.165, 1.728, 12.0], [10.18, 10.0, 11.96], [5.419, 2.432, 10.328], [0.121, 3.906, 9.144], [8.699, 10.322, 8.018], [7.513, 8.387, 9.366], [6.549, 5.349, 10.685], [6.321, 1.512, 12.439], [0.237, 6.667, 9.327], [1.684, 1.814, 9.655], [2.088, 3.343, 7.508], [1.367, 5.244, 11.141], [8.294, 9.831, 9.514], [4.498, 3.159, 9.22], [7.872, 2.978, 10.648], [9.178, 0.58, 12.694], [5.295, 6.881, 6.539], [5.65, 9.214, 18.104], [7.661, 0.509, 23.804], [7.333, 9.259, 21.991], [4.411, 5.772, 19.581], [7.297, 0.376, 18.425], [0.393, 7.484, 19.932], [10.102, 0.514, 23.753], [4.804, 9.265, 21.794], [3.431, 0.475, 20.032], [1.702, 7.561, 18.21], [0.97, 4.008, 22.28], [2.41, 4.007, 23.806], [4.851, 7.513, 23.753], [8.807, 5.759, 23.38], [6.473, 0.375, 16.534], [7.661, 4.008, 23.808], [2.084, 2.258, 21.992], [9.918, 2.208, 19.639], [9.486, 6.058, 16.401], [3.487, 3.843, 19.324], [4.677, 2.546, 12.976], [3.233, 7.521, 19.897], [2.411, 0.508, 23.806], [8.709, 0.592, 20.07], [5.786, 5.713, 18.085], [0.747, 0.591, 20.183], [7.333, 2.26, 21.992], [3.555, 5.758, 23.381], [3.556, 9.257, 23.379], [6.22, 4.01, 22.281], [6.21, 2.572, 18.005], [7.221, 4.303, 18.441], [9.869, 9.459, 19.72], [2.083, 9.259, 21.991], [3.004, 6.017, 17.942], [5.849, 7.491, 20.114], [2.837, 4.19, 12.936], [0.697, 3.953, 20.159], [0.899, 2.188, 18.072], [5.905, 4.031, 20.131], [4.788, 2.129, 14.883], [8.68, 3.858, 19.762], [4.704, 2.211, 19.515], [0.97, 0.509, 22.28], [8.807, 2.259, 23.381], [10.102, 4.014, 23.75], [10.056, 2.266, 21.796], [8.412, 6.148, 18.601], [7.662, 7.508, 23.805], [0.971, 7.509, 22.278], [8.806, 9.258, 23.38], [2.411, 7.507, 23.804], [10.055, 9.268, 21.794], [10.054, 5.768, 21.794], [4.445, 9.119, 19.727], [0.408, 5.532, 17.987], [10.21, 5.686, 14.664], [9.951, 5.52, 19.75], [2.083, 5.757, 21.991], [2.088, 0.505, 18.549], [6.22, 7.509, 22.28], [6.007, 0.577, 20.012], [6.22, 0.508, 22.279], [8.826, 1.698, 17.865], [7.334, 5.758, 21.994], [10.102, 7.514, 23.75], [3.077, 9.214, 17.922], [3.556, 2.258, 23.382], [4.806, 2.264, 21.797], [4.851, 4.013, 23.752], [4.852, 0.51, 23.752], [4.804, 5.767, 21.796], [7.77, 7.121, 16.107], [0.736, 8.989, 14.926], [1.696, 5.234, 14.353], [4.958, 8.549, 14.932], [8.301, 9.096, 18.532], [6.92, 8.0, 14.402], [6.566, 2.283, 15.819], [10.024, 2.467, 16.22], [10.297, 0.463, 15.19], [3.726, 1.412, 17.7], [0.666, 9.547, 18.229], [2.791, 9.723, 14.955], [8.086, 9.629, 14.602], [6.915, 7.55, 18.075], [2.045, 4.087, 17.821], [8.443, 4.168, 16.714], [2.489, 7.23, 14.405], [4.474, 10.209, 16.4], [5.622, 4.281, 12.894], [1.37, 3.789, 15.875]]}, "structure_after_r2SCAN": {"cell_angstrom": [10.5, 10.5, 29.0], "elements": "O Si O Si O O O Si Si Si Si O O O O O O O Si O O O O O O O O Si Si O O O Si Si Si Si O O O O O Si O Si Si O O Si O O O Si Si Si O O Si O O O O O O O O O O Si Si O O Si O O O Hf Hf O O O O Hf Hf O O Hf O O O Hf Hf O Hf O O O O O O Hf Hf Hf O Hf Hf O O O O O O O O O Hf Hf Hf O O O O Hf Hf O O O Hf O O Hf O Hf Hf O Hf O O O O Hf O O O O O Lu In O O In In Lu O O O O O In In O O In O O", "tags": "00011100100010000111001100100010110000110000111000011111110011111011111012211122112222122111112111222211121111111112222122222211112121212212222211111111111111111111", "positions_angstrom": [[5.39, 8.342, 5.826], [2.246, 3.444, 5.909], [2.34, 6.485, 7.894], [3.594, 8.786, 10.8], [9.109, 5.203, 10.673], [0.1, 7.068, 16.27], [1.194, 2.421, 5.192], [0.856, 8.887, 6.408], [7.792, 4.466, 10.074], [4.861, 2.137, 6.524], [2.404, 6.354, 6.264], [0.125, 1.775, 7.517], [9.572, 9.398, 10.366], [1.341, 10.381, 5.97], [5.27, 7.155, 8.141], [6.27, 3.005, 6.536], [5.158, 4.375, 8.384], [3.306, 3.807, 10.093], [2.274, 0.843, 10.789], [6.255, 6.879, 12.704], [3.773, 2.955, 5.617], [7.704, 4.504, 8.42], [0.016, 8.625, 12.85], [4.083, 5.906, 11.444], [3.962, 6.274, 5.896], [1.108, 8.76, 8.005], [2.459, 7.818, 10.171], [6.443, 4.4, 7.389], [5.823, 9.786, 6.439], [7.312, 9.922, 5.85], [7.323, 0.379, 10.179], [1.628, 7.661, 5.669], [5.641, 5.616, 11.971], [6.81, 1.728, 10.903], [0.986, 2.712, 8.497], [5.941, 8.342, 8.997], [6.418, 5.698, 6.397], [5.719, 9.681, 8.068], [3.296, 10.246, 10.171], [3.467, 8.713, 12.406], [4.353, 1.982, 8.075], [0.433, 1.247, 6.013], [5.031, 0.62, 5.966], [8.786, 10.09, 6.403], [3.258, 8.361, 13.966], [5.105, 8.428, 10.371], [8.308, 1.839, 14.394], [1.553, 7.498, 8.907], [9.752, 8.802, 6.14], [9.444, 0.815, 5.551], [1.853, 4.984, 5.574], [2.9, 4.798, 11.326], [0.092, 5.246, 10.063], [8.894, 0.375, 14.009], [1.097, 0.045, 11.498], [3.09, 1.602, 11.93], [10.226, 9.791, 11.789], [5.395, 2.416, 10.348], [0.121, 3.906, 9.144], [8.699, 10.322, 8.018], [7.511, 8.336, 9.324], [6.515, 5.263, 10.642], [6.287, 1.462, 12.409], [0.229, 6.666, 9.319], [1.648, 1.782, 9.633], [2.088, 3.343, 7.508], [1.339, 5.236, 11.133], [8.291, 9.77, 9.474], [4.504, 3.15, 9.202], [7.87, 2.924, 10.61], [9.211, 0.404, 12.43], [5.295, 6.881, 6.539], [5.372, 9.104, 17.594], [7.276, 0.205, 23.301], [6.948, 8.955, 21.487], [4.02, 5.49, 19.145], [6.962, 0.157, 17.934], [0.052, 7.151, 19.38], [9.717, 0.21, 23.25], [4.419, 8.962, 21.291], [3.072, 0.226, 19.572], [1.488, 7.385, 17.837], [0.586, 3.705, 21.776], [2.025, 3.704, 23.303], [4.466, 7.21, 23.249], [8.422, 5.456, 22.876], [6.367, 0.261, 15.969], [7.276, 3.705, 23.305], [1.699, 1.955, 21.488], [9.569, 1.939, 19.112], [9.054, 5.72, 15.959], [3.142, 3.553, 18.938], [4.578, 2.525, 12.789], [2.925, 7.254, 19.458], [2.026, 0.204, 23.302], [8.371, 0.312, 19.519], [5.355, 5.453, 17.639], [0.386, 0.26, 19.664], [6.948, 1.957, 21.489], [3.17, 5.455, 22.877], [3.171, 8.954, 22.876], [5.836, 3.707, 21.778], [5.903, 2.2, 17.715], [6.795, 4.039, 18.059], [9.52, 9.163, 19.176], [1.698, 8.955, 21.488], [2.484, 5.672, 17.582], [5.518, 7.237, 19.604], [2.846, 4.093, 12.803], [0.366, 3.658, 19.673], [0.608, 1.874, 17.615], [5.511, 3.787, 19.687], [4.634, 1.919, 14.662], [8.294, 3.58, 19.349], [4.35, 1.923, 19.09], [0.585, 0.206, 21.777], [8.422, 1.956, 22.878], [9.717, 3.711, 23.246], [9.671, 1.962, 21.292], [8.025, 5.855, 18.126], [7.277, 7.205, 23.302], [0.586, 7.206, 21.774], [8.421, 8.955, 22.877], [2.026, 7.204, 23.3], [9.67, 8.965, 21.291], [9.669, 5.464, 21.291], [4.167, 8.914, 19.21], [-0.334, 4.556, 17.326], [9.951, 4.994, 14.398], [9.589, 5.173, 19.207], [1.698, 5.454, 21.488], [1.757, 0.217, 18.066], [5.835, 7.206, 21.776], [5.642, 0.235, 19.569], [5.835, 0.205, 21.776], [8.531, 1.568, 17.362], [6.948, 5.455, 21.49], [9.717, 7.21, 23.247], [2.762, 8.944, 17.591], [3.171, 1.954, 22.878], [4.421, 1.961, 21.294], [4.466, 3.71, 23.249], [4.467, 0.207, 23.248], [4.419, 5.464, 21.293], [7.454, 6.944, 15.698], [0.402, 8.81, 14.874], [1.537, 5.053, 14.152], [4.733, 8.554, 14.702], [7.96, 8.817, 18.036], [6.716, 8.131, 14.166], [6.563, 2.259, 15.391], [9.898, 2.483, 15.773], [10.275, 0.427, 14.938], [3.382, 1.206, 17.264], [0.297, 9.282, 17.619], [2.472, 9.586, 14.777], [8.265, 9.438, 14.405], [6.518, 7.307, 17.58], [1.736, 3.72, 17.424], [7.674, 3.925, 16.169], [2.299, 7.069, 14.27], [4.291, 10.458, 15.767], [5.572, 4.259, 12.865], [1.452, 3.399, 15.419]]}, "run_times": ["melt and quench of 2 cells with the learned potential PET-MAD, 64 runs (164 atoms): 2,206 to 5,253 s each on 4 vCPUs (AMD EPYC, Intel Xeon).", "r²SCAN relaxation, 128 runs (164 atoms): 121 to 874 s each on 16 vCPUs (AMD EPYC, Intel Xeon).", "HSE06 single point, 4 runs (164 atoms): 380 to 559 s each on 16 vCPUs (AMD EPYC)."]}